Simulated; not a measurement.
{"formula": "BaSrTi2O6", "space_group": "I4mm", "property": "vacancy", "of": {"defect": "Ba vacancy", "charge": 0}, "method": {"name": "r²SCAN supercell, relaxed in a fixed cell", "program": "dft", "known_error": "In 25 pure metals the vacancy's energy was 0.3 eV from the measured one on average and up to 1.1 eV off, and five vacancies other than O's in compounds with a gap were 0.2 to 1.1 eV too low; no alloy or metallic compound was checked, and of magnetic compounds only two oxides, whose O vacancies were 0.3 and 0.9 eV too high."}, "notes": ["It is in a supercell of 80 atoms that repeats every 11.1 Å.", "In the compound the chemical potential of Ba is at most its element's, and wherever it is lower, the vacancy costs less by as much.", "Only the neutral defect was calculated, though in a crystal with a gap a charged one may cost less.", "The remaining notes are on the crystal's structure and ground state.", "The gap in r²SCAN is typically 20 to 30% too narrow, by our tests."], "caution": "Some of these results are doubtful; see the notes after them.", "values": {"formation_energy_with_its_atom_put_in_its_element_eV": 9.3, "the_same_with_no_atom_moved_eV": 10.24, "element_as": "bcc Ba (space group Im-3m)", "change_of_net_moment_muB": 0.0}, "structure": {"cell": {"a": 5.574, "c": 8.021}, "sites": [["Ba", "2a", 0, 0, 0], ["Sr", "2a", 0, 0, 0.4944], ["Ti", "4b", 0, 0.5, 0.2428], ["O", "4b", 0, 0.5, 0.0125], ["O", "8c", 0.2489, 0.2489, 0.2593]], "relaxed_in": "r²SCAN", "starting_structure": "an ordered model of a disordered alloy, made by putting other elements into a structure from the Materials Project or the Crystallography Open Database and relaxing it with the learned potential PET-OMat"}, "ground_state": {"method": "r²SCAN", "program": "dft", "energy_above_hull_meV_per_atom": 10, "magnetic_order": "none"}, "notes_on_the_results": {"notes": ["Relaxing moves the nearest atoms: 12 O by 0.03 Å outwards on average.", "The crystal's gap in r²SCAN is 2.26 eV, and the vacancy leaves 2.0 holes in the valence band or near it. Electrons or holes crowd the band of so small a cell, and an estimate of that, 0.32 eV, has been taken off the energy. Even so, the vacancy's energy can lie 0.5 eV from a lone one's.", "Many real oxides, nitrides and halides trap a hole on one or two anions beside a cation's vacancy, and a functional without exact exchange tends to spread it. So such a vacancy's empty levels may lie much deeper in the gap, and nothing here shows that it is a shallow acceptor.", "A learned potential (PET-OMat) gave DFT its first guess, and found no other low minimum by pushing the atoms around this vacancy. Four further starting structures for DFT had a new bond between two of the vacancy's anions. Those gave no clearly lower form. Also relaxed: the same site from a starting structure with bonded anions, 0.50 eV higher (its largest move is O's 1.35 Å and its shortest new contact is O–O at 1.47 Å); the same site from a starting structure with bonded anions, 0.56 eV higher (its largest move is O's 0.69 Å and its shortest new contact is O–O at 1.49 Å); the same site from a starting structure with bonded anions, 0.84 eV higher (its largest move is O's 0.67 Å and its shortest new contact is O–O at 1.50 Å)."]}, "run_times": {"this_property": ["The learned potential PET-OMat, relaxations of a supercell with a vacancy (79 atoms, 1 defect position): 82 s on 16 vCPUs (AMD EPYC).", "r²SCAN relaxation in a fixed cell, 6 runs (2×2×2 k-mesh): from 23 s (80 atoms, 5 steps) to 73 s (79 atoms, 12 steps) on 16 vCPUs (AMD EPYC), summing to 5.0 min.", "r²SCAN single point, 11 runs (79 atoms): from 24 s (16 k-points) to 56 s (2×2×2 k-mesh, spin-polarised) on 16 vCPUs (AMD EPYC), summing to 8.1 min.", "r²SCAN single point, 3 runs: from 6 s (10 atoms, 4×4×4 k-mesh) to 76 s (79 atoms, 2×2×2 k-mesh) on 4 vCPUs (AMD EPYC), summing to 90 s.", "Together these used 4.0 vCPU-hours.", "Its runs, timed or not, include those on the perfect crystal, but not any shared ones behind its element's energy."]}}